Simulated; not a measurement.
{"material": "amorphous SiO₂/largely crystalline HfO₂ with an oxide layer of 75% Li and 25% Na", "family": "dipole layers between amorphous silica and largely crystalline hafnia", "design": {"dopant": "Li", "codopant": "Na", "share": 25}, "added_cations_1e14_per_cm2": {"Li": 5.44, "Na": 1.81}, "method": "Learned potentials made this structure. NEP89 quenched the two films, and PET-MAD relaxed them, and then, with every mass set to 25 u, melted the middle of the stack at 5000 K, held it at 3200 K for 4.5 ps, cooled it to 1400 K in 9 ps and then to 100 K, and relaxed it. r²SCAN at 500 eV (PAW, Γ point, dipole correction) then relaxed it for up to 12 steps, towards 0.12 eV/Å. Atoms tagged 0 stayed where the potentials put them, and those tagged 2 moved as one body. The undoped stacks' and crystalline oxides' values were calculated beforehand in the DFT code, with the same PAW files. A threshold shift is the vacuum step of a blank, which is the same stack with a layer of HfO₂, less this stack's.", "check_against_measurements": "This method missed its check: for six elements, differences between mean shifts were 0.32 V off, where 0.25 was allowed and predicting no change gives 0.44. That supports a large change's direction, and not its size. The other quantities are unchecked. No measured shift was compared for Li. No measured shift was compared for Na.", "limits": "There is no silicon channel, gate metal or fixed charge, and the layer was put at the interface by hand. The potentials have no explicit long-range electrostatics. PET-MAD's energies favour large dipoles more than r²SCAN's do, so it probably exaggerates differences between layers. The slab's free faces can set its gap. The melt's height is fixed by an assumed volume for each oxide, which the added thickness mostly repeats.", "note": "This is one small glass. Its step scatters from glass to glass by 0.6 to 1.2 V, depending on the layer, so only the mean of many is a prediction. A state's shares are as the DFT code divides it among the atoms, and another division would give other shares.", "zero_of_the_shifts": "The blank only adds HfO₂ to HfO₂, which should shift nothing, yet its vacuum step lies 0.26 ± 0.05 V from that of the stack with no layer, for an unknown cause. So the zero of these shifts is unsure by about that much, and those from the blank were mostly more negative than the measured ones.", "threshold_shift_of_all_cells_V": {"mean": -1.028, "standard_error": 0.078, "cells": 127, "mean_from_the_stack_with_no_layer": -0.762}, "r2SCAN": {"vacuum_step_hafnia_less_silica_eV": -0.312, "slab_gap_eV": 4.198, "highest_filled_state_shares": {"O": 0.95, "Si": 0.0, "Hf": 0.05, "Na": 0.0, "Li": 0.0}, "lowest_empty_state_shares": {"O": 0.45, "Si": 0.02, "Hf": 0.51, "Na": 0.01, "Li": 0.01}, "threshold_shift_V": -1.543, "largest_force_left_eV_per_angstrom": 0.056, "dopants": {"Li": {"effective_coordination_number": 3.56, "oxygen_bond_angstrom": 1.986, "share_of_its_oxygens_on_Si": 0.42, "share_of_its_oxygens_on_Hf": 0.79}, "Na": {"effective_coordination_number": 3.95, "oxygen_bond_angstrom": 2.325, "share_of_its_oxygens_on_Si": 0.75, "share_of_its_oxygens_on_Hf": 0.75}}, "Si_O_Si_bridges": 42, "oxygens_on_one_Si": 13, "O_O_bonds": 0}, "structure_from_the_learned_potentials": {"cell_angstrom": [10.5, 10.5, 28.0], "elements": "O O O O O O O O O O Si O O Si O Si O Si Si Si O O Si O Si Si O O O O O O O O O Si Si Si Si O O O O Si Si Si Si O O O O O O Si O Si Si Si O Si Si O O O Si O O O O O O O Hf O O Hf O O O Hf Hf O Hf O Hf Hf Hf Hf O Hf O O Hf O O O Hf Hf Hf O O O O O O O O O O O O Hf Hf O Hf Hf O O O Hf O O Hf O O O O O Hf O O O O O O Hf O O Hf O O O O Hf Na O Li Li Li O O Li Li Na Li O", "tags": "000000101001100110010111001110000001011111110011010100101011101010111111111211222211112211212122112222211112221211221211111121212122122122112222111111111111", "positions_angstrom": [[5.554, 1.892, 6.421], [6.562, 4.452, 5.913], [10.26, 9.547, 7.858], [0.335, 1.472, 8.977], [4.855, 10.169, 7.785], [3.696, 0.195, 5.445], [9.368, 5.581, 10.553], [0.95, 10.071, 5.532], [1.114, 9.061, 12.379], [6.982, 8.707, 7.886], [5.445, 3.518, 6.715], [2.115, 7.358, 14.508], [3.318, 0.653, 12.302], [2.313, 3.588, 6.349], [0.058, 5.784, 8.124], [4.134, 7.209, 10.219], [2.31, 5.588, 12.644], [0.138, 5.9, 6.509], [1.889, 1.726, 8.581], [2.569, 5.832, 14.272], [4.656, 7.613, 8.69], [3.08, 8.384, 10.69], [1.468, 8.581, 10.881], [7.655, 3.789, 10.19], [2.177, 0.62, 5.905], [10.296, 10.442, 9.187], [9.061, 6.327, 14.712], [1.15, 1.752, 12.029], [9.413, 3.693, 15.179], [8.821, 9.131, 5.828], [3.919, 3.954, 6.257], [5.776, 3.847, 8.305], [0.394, 7.495, 6.16], [2.238, 0.575, 7.513], [6.264, 9.827, 5.645], [6.924, 9.436, 13.744], [7.304, 8.705, 6.273], [2.66, 1.852, 11.427], [0.243, 5.808, 9.748], [8.924, 1.071, 15.311], [8.844, 10.283, 9.989], [6.276, 5.91, 10.01], [5.211, 7.495, 11.427], [2.597, 4.826, 11.252], [7.601, 5.665, 6.355], [6.919, 4.729, 9.109], [9.998, 2.265, 15.487], [7.376, 10.135, 12.29], [7.612, 5.646, 7.978], [3.539, 5.732, 10.286], [9.173, 5.46, 5.908], [9.234, 9.613, 17.162], [2.057, 3.175, 7.896], [10.387, 9.056, 6.316], [1.021, 9.828, 10.008], [5.102, 0.3, 6.301], [6.71, 6.83, 11.281], [5.566, 8.991, 8.651], [1.242, 4.663, 10.358], [9.328, 9.982, 15.618], [8.46, 4.542, 11.425], [7.103, 7.134, 5.818], [7.424, 5.682, 12.237], [1.957, 2.213, 5.482], [7.59, 9.575, 10.766], [1.336, 4.87, 5.999], [6.084, 9.691, 10.057], [7.818, 7.966, 10.913], [3.222, 3.379, 11.608], [0.78, 7.245, 10.296], [2.851, 1.571, 9.848], [8.262, 9.222, 14.66], [2.213, 8.666, 16.138], [1.405, 9.473, 17.854], [6.583, 6.75, 16.434], [1.478, 7.09, 21.023], [4.097, 9.504, 16.895], [8.487, 7.283, 18.879], [8.477, 5.724, 22.499], [10.228, 4.424, 22.128], [4.98, 1.84, 21.026], [4.98, 5.721, 22.495], [10.239, 3.527, 18.687], [8.554, 2.315, 18.869], [1.522, 0.262, 13.455], [7.152, 6.278, 14.567], [6.726, 9.673, 22.125], [6.73, 4.428, 22.126], [1.407, 6.996, 18.99], [6.961, 6.061, 18.28], [6.726, 8.201, 20.733], [4.066, 5.423, 14.727], [1.477, 1.839, 21.027], [9.013, 4.941, 17.681], [1.476, 8.53, 22.548], [8.475, 0.471, 22.502], [5.062, 3.97, 15.788], [10.316, 8.256, 18.293], [10.225, 9.675, 22.126], [3.228, 2.95, 20.741], [10.228, 2.951, 20.74], [8.474, 8.53, 22.545], [4.981, 3.281, 22.552], [3.738, 2.642, 15.053], [0.291, 7.34, 16.609], [2.856, 1.371, 17.067], [5.789, 10.345, 14.404], [4.974, 0.471, 22.498], [10.228, 8.2, 20.736], [3.227, 8.202, 20.736], [2.883, 10.156, 14.748], [8.477, 7.089, 21.02], [2.131, 3.056, 16.34], [0.32, 9.74, 14.977], [4.976, 7.089, 21.021], [3.229, 4.424, 22.128], [6.523, 7.877, 13.484], [1.478, 5.72, 22.496], [5.006, 1.828, 18.967], [6.638, 2.383, 18.168], [6.28, 4.236, 17.651], [1.389, 2.384, 19.036], [10.2, 5.437, 16.107], [1.488, 4.813, 15.027], [8.478, 3.282, 22.552], [5.949, 1.966, 16.334], [10.225, 5.672, 20.54], [0.877, 1.978, 14.64], [8.478, 1.838, 21.028], [3.169, 7.076, 16.898], [1.477, 3.278, 22.555], [3.22, 0.423, 20.541], [6.585, 4.399, 14.622], [3.228, 5.674, 20.541], [10.223, 0.422, 20.542], [2.97, 5.852, 18.348], [4.977, 8.529, 22.549], [6.725, 0.423, 20.541], [4.386, 0.623, 15.78], [5.027, 6.665, 18.797], [1.474, 0.47, 22.5], [6.729, 5.673, 20.538], [6.73, 2.952, 20.738], [3.226, 9.676, 22.126], [7.589, 2.531, 13.854], [0.123, 2.29, 16.983], [3.222, 10.058, 18.671], [3.287, 2.415, 18.744], [4.919, 7.8, 17.088], [1.156, 4.643, 17.589], [3.6, 4.127, 17.338], [4.345, 9.631, 11.856], [1.078, 0.829, 17.935], [10.415, 7.767, 13.717], [0.268, 3.18, 12.942], [9.067, 3.542, 12.434]]}, "structure_after_r2SCAN": {"cell_angstrom": [10.5, 10.5, 28.0], "elements": "O O O O O O O O O O Si O O Si O Si O Si Si Si O O Si O Si Si O O O O O O O O O Si Si Si Si O O O O Si Si Si Si O O O O O O Si O Si Si Si O Si Si O O O Si O O O O O O O Hf O O Hf O O O Hf Hf O Hf O Hf Hf Hf Hf O Hf O O Hf O O O Hf Hf Hf O O O O O O O O O O O O Hf Hf O Hf Hf O O O Hf O O Hf O O O O O Hf O O O O O O Hf O O Hf O O O O Hf Na O Li Li Li O O Li Li Na Li O", "tags": "000000101001100110010111001110000001011111110011010100101011101010111111111211222211112211212122112222211112221211221211111121212122122122112222111111111111", "positions_angstrom": [[5.554, 1.892, 6.421], [6.562, 4.452, 5.913], [10.26, 9.547, 7.858], [0.335, 1.472, 8.977], [4.855, 10.169, 7.785], [3.696, 0.195, 5.445], [9.491, 5.462, 10.553], [0.95, 10.071, 5.532], [1.29, 8.879, 12.355], [6.982, 8.707, 7.886], [5.445, 3.518, 6.715], [2.548, 7.012, 14.474], [3.576, 0.513, 12.198], [2.313, 3.588, 6.349], [0.058, 5.784, 8.124], [4.231, 7.139, 10.22], [2.509, 5.359, 12.616], [0.138, 5.9, 6.509], [1.889, 1.726, 8.581], [2.958, 5.474, 14.219], [4.656, 7.613, 8.69], [3.155, 8.332, 10.602], [1.552, 8.509, 10.815], [7.738, 3.715, 10.051], [2.177, 0.62, 5.905], [10.296, 10.442, 9.187], [9.457, 5.888, 14.61], [1.368, 1.581, 12.132], [9.905, 3.236, 14.963], [8.821, 9.131, 5.828], [3.919, 3.954, 6.257], [5.776, 3.847, 8.305], [0.394, 7.495, 6.16], [2.238, 0.575, 7.513], [6.264, 9.827, 5.645], [7.294, 9.078, 13.652], [7.304, 8.705, 6.273], [2.815, 1.72, 11.411], [0.336, 5.727, 9.734], [9.344, 0.632, 15.229], [8.835, 10.272, 9.932], [6.321, 5.854, 10.11], [5.264, 7.458, 11.46], [2.74, 4.688, 11.175], [7.601, 5.665, 6.355], [6.919, 4.729, 9.109], [10.411, 1.826, 15.453], [7.577, 9.94, 12.265], [7.612, 5.646, 7.978], [3.642, 5.66, 10.241], [9.173, 5.46, 5.908], [9.575, 9.123, 17.056], [2.057, 3.175, 7.896], [10.387, 9.056, 6.316], [0.987, 9.776, 10.031], [5.102, 0.3, 6.301], [6.804, 6.775, 11.448], [5.566, 8.991, 8.651], [1.366, 4.579, 10.296], [9.722, 9.529, 15.524], [8.564, 4.365, 11.317], [7.103, 7.134, 5.818], [7.562, 5.45, 12.194], [1.957, 2.213, 5.482], [7.662, 9.452, 10.701], [1.336, 4.87, 5.999], [6.115, 9.645, 10.075], [7.876, 7.848, 10.783], [3.398, 3.246, 11.492], [0.871, 7.163, 10.259], [2.862, 1.472, 9.814], [8.669, 8.795, 14.496], [2.646, 8.308, 16.071], [1.782, 9.069, 17.779], [6.982, 6.346, 16.323], [1.923, 6.612, 20.937], [4.492, 9.12, 16.842], [8.928, 6.817, 18.798], [8.923, 5.246, 22.413], [10.674, 3.947, 22.042], [5.426, 1.363, 20.94], [5.426, 5.243, 22.409], [10.655, 3.159, 18.66], [8.982, 1.908, 18.806], [1.898, -0.017, 13.444], [7.558, 5.869, 14.449], [7.172, 9.196, 22.039], [7.176, 3.95, 22.04], [1.836, 6.571, 18.902], [7.379, 5.644, 18.17], [7.172, 7.723, 20.647], [4.47, 5.021, 14.586], [1.922, 1.361, 20.941], [9.405, 4.493, 17.557], [1.922, 8.052, 22.462], [8.921, -0.006, 22.417], [5.463, 3.577, 15.725], [10.728, 7.82, 18.214], [10.671, 9.197, 22.04], [3.674, 2.472, 20.656], [10.674, 2.473, 20.654], [8.92, 8.052, 22.459], [5.427, 2.803, 22.466], [4.136, 2.242, 15.026], [0.671, 6.887, 16.538], [3.263, 0.952, 17.05], [6.18, 9.857, 14.463], [5.42, -0.006, 22.412], [10.674, 7.723, 20.65], [3.673, 7.724, 20.65], [3.309, 9.807, 14.654], [8.923, 6.611, 20.935], [2.524, 2.639, 16.345], [0.738, 9.321, 14.952], [5.422, 6.611, 20.935], [3.674, 3.947, 22.042], [6.935, 7.515, 13.207], [1.924, 5.242, 22.41], [5.446, 1.374, 18.871], [7.076, 1.963, 18.096], [6.698, 3.816, 17.599], [1.834, 2.014, 18.94], [10.614, 5.013, 16.021], [1.92, 4.434, 14.994], [8.924, 2.804, 22.467], [6.374, 1.586, 16.249], [10.671, 5.194, 20.454], [1.356, 1.524, 14.743], [8.924, 1.36, 20.942], [3.595, 6.688, 16.822], [1.923, 2.801, 22.47], [3.666, -0.055, 20.456], [7.026, 4.009, 14.591], [3.673, 5.196, 20.456], [10.669, -0.055, 20.457], [3.416, 5.466, 18.266], [5.423, 8.051, 22.463], [7.17, -0.055, 20.456], [4.787, 0.249, 15.744], [5.46, 6.245, 18.714], [1.92, -0.008, 22.414], [7.175, 5.195, 20.452], [7.176, 2.474, 20.653], [3.672, 9.198, 22.04], [7.971, 2.151, 13.753], [0.459, 1.92, 16.964], [3.661, 9.731, 18.56], [3.742, 2.04, 18.702], [5.341, 7.423, 17.034], [1.558, 4.242, 17.522], [4.032, 3.741, 17.27], [4.602, 9.53, 11.651], [1.459, 0.43, 17.889], [10.895, 7.329, 13.645], [0.329, 3.012, 12.969], [9.192, 3.303, 12.251]]}, "run_times": ["melt and quench of 2 cells with the learned potential PET-MAD, 64 runs (156 atoms): 2,222 to 4,991 s each on 4 vCPUs (AMD EPYC, Intel Xeon).", "r²SCAN relaxation, 127 runs (156 atoms): 95 to 758 s each on 16 vCPUs (AMD EPYC, Intel Xeon).", "HSE06 single point, 4 runs (156 atoms): 324 to 595 s each on 16 vCPUs (AMD EPYC, Intel Xeon)."]}